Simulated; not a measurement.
{"formula": "Ni5PdPt6", "space_group": "Cmmm", "property": "magnetocrystalline anisotropy and orbital moments", "method": {"name": "r²SCAN with spin–orbit coupling, in the projected form, by second variation, summed by tetrahedra, without the spins' canting", "program": "dft", "known_error": "On 20 ferromagnetic metals in our tests, given their measured structures and orders, it had the measured easy direction for 16 and the anisotropy constant within a factor of two for 10, but another order can reverse its sign. r²SCAN has no unique form for spins that can tilt. On 60 random magnets with small cells, in the DFT code but with smearing, older PAW data and coarser k-meshes, the spin–orbit part in its multicollinear form, which we trust less, differed from the projected form's by a median of 21%, and had the other sign for 6."}, "notes": ["The anisotropy field is 2K/M, the magnetic hardness is √(K/μ₀M²), and the bound on the energy product is for a coercivity as large as that field.", "With so heavy an element, second variation can be a third off a self-consistent result.", "The anisotropy is for 0 K, and includes the dipolar energy. We haven't tested the orbital moments against measurements.", "An element's sites are numbered as they come in the structure.", "The remaining notes are on the crystal's structure and ground state.", "r²SCAN can give a metal moments that are too large, or that the real one lacks, and can choose the wrong order."], "structure": {"cell": {"a": 3.833, "b": 11.513, "c": 7.338}, "sites": [["Ni", "2a", 0, 0, 0], ["Ni", "4i", 0, 0.3327, 0], ["Ni", "4j", 0, 0.3303, 0.5], ["Pd", "2d", 0, 0, 0.5], ["Pt", "4l", 0, 0.5, 0.2371], ["Pt", "8n", 0, 0.1684, 0.2427]], "relaxed_in": "r²SCAN", "starting_structure": "a calculated one from the Alexandria database"}, "values": {"anisotropy_constant_MJ_per_m3": 1.15, "anisotropy_energy_meV_per_magnetic_atom": 0.23, "easy_axis": "c", "hard_axis": "b", "direction_is_clear_of_the_k_point_error": true, "anisotropy_field_T": 5.6, "magnetic_hardness_parameter": 2.31, "bound_on_the_energy_product_kJ_per_m3": 54, "spin_magnetisation_T": 0.52, "orbital_moments_μB": {"spins along c": {"Ni1": 0.024, "Ni2": 0.021, "Ni3": 0.067, "Pd": 0.016, "Pt1": 0.088, "Pt2": 0.092}, "spins along a": {"Ni1": 0.007, "Ni2": 0.003, "Ni3": 0.023, "Pd": -0.017, "Pt1": 0.115, "Pt2": 0.122}}}, "ground_state": {"method": "r²SCAN", "program": "dft", "energy_above_hull_meV_per_atom": 17, "magnetic_order": "ferromagnetic"}, "notes_on_the_results": {"notes": ["Spin–orbit coupling is added to the collinear state by second variation. In r²SCAN the spin moments within atomic spheres are Ni1 1.03, Ni2 1.02, Ni3 1.00, Pd 0.26, Pt1 0.38, Pt2 0.39 μB. The magnetic atoms are taken to be those of Ni1, Ni2 and Ni3.", "The easiest direction is c. Spins along a cost 0.232 meV per magnetic atom more, and along b, the hardest, 0.492. The barrier between the first two is K = 1.15 MJ/m³, to within about 0.22 from the k-points and how they are summed.", "In meV per magnetic atom, the energy along a less that along c is made of +0.281 from spin–orbit coupling in second variation with smearing, −0.047 from removing the smearing and −0.002 from the dipolar fields between the atoms (without a sample's shape). Half the change in each element's spin–orbit energy is Ni +0.332, Pd +0.003, Pt +0.011. That splits what two elements cause together equally between them, and would add up to the first part if second order were exact.", "Orbital moments are means over a site's atoms, projected on orthogonalised (Löwdin) atomic orbitals, in second variation, and positive where parallel to the atom's spin.", "The dipolar part is summed over the spin density of the run without spin–orbit coupling. It leaves out each atom's field on itself, taking an atom to be all the points that lie nearest to it.", "In its projected form, r²SCAN sees the spin density only along the direction that is being tested, so a tilt of the spins away from that direction has no exchange field. Symmetry lets the spins cant when they lie along some of these directions. The projected form leaves out the energy of that canting, which can exceed the whole anisotropy, and reverse its sign.", "The finest k-mesh has 8,100 points. The directions' energies are summed on it by tetrahedra, which have no smearing but converge more slowly with the k-mesh. The density, the spin and orbital moments and the elements' shares have a Gaussian smearing of 0.1 eV. The PAW data and the cutoff, of 627 eV, are the defaults of the DFT code."]}, "run_times": {"this_property": ["r²SCAN single point (12 atoms, 300 k-points, spin-polarised): 56 s on 8 vCPUs (Intel Xeon).", "NumPy and SciPy, dipolar sum over the spin density: 6 s on 8 vCPUs (Intel Xeon).", "r²SCAN single point with force-theorem magnetic anisotropy, continued from the converged state, 2 runs (12 atoms, 300 k-points, spin-polarised): 6.0 min (2,400-point k-mesh for the non-self-consistent bands) and 15 min (8,100-point k-mesh for the non-self-consistent bands) on 8 vCPUs (Intel Xeon).", "Together these used 3.0 vCPU-hours."]}}